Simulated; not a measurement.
{"formula": "Cs2SrCrI6", "space_group": "C2/m", "property": "magnetic ground state among collinear orders", "method": {"name": "r²SCAN+U+rVV10 (U = 1 eV on Cr)", "program": "dft", "known_error": "On oxides and halides with a U in our tests, it told rightly whether a magnet has a net moment or is an antiferromagnet in 158 of 184, missed measured ordered moments by 0.3 μB on average, and gave an order to 10 of 11 that really have none. Its competing phases and elements may have used any of our builds. Put on one zero, their energies agreed within 0.13 meV per atom in nine of ten, but about one magnetic run in fifty ended in another state."}, "notes": ["The moments are spins alone, and a site's is that within a sphere whose radius is about 0.4 of its atom's shortest bond.", "A label such as I2 counts that element's sites, in the structure's order.", "The values with spin–orbit coupling rest on a further run, with no atom moved and the spins started along c. All the others leave it out.", "In our tests on five chlorides and bromides, the gap in r²SCAN with a U was up to 1.5 eV too narrow.", "With a U, an order of the d orbitals can distort a crystal far more than it really does."], "caution": "Some of these results are doubtful; see the notes after them.", "structure": {"cell": {"a": 14.343, "b": 8.11, "c": 7.676, "beta": 97.41}, "sites": [["Cs", "4i", 0.3275, 0, 0.2676], ["Sr", "2a", 0, 0, 0], ["Cr", "2c", 0, 0, 0.5], ["I", "4i", 0.1834, 0, 0.8025], ["I", "8j", 0.0827, 0.2454, 0.3147]], "relaxed_in": "r²SCAN+U+rVV10 (U = 1 eV on Cr)", "starting_structure": "a calculated one from the Alexandria database"}, "values": {"magnetic_order": "ferromagnetic", "kind_of_order_is_decided_in_this_method": false, "net_moment_μB_per_formula_unit": 4.0, "magnetisation_T": 0.11, "site_moments_μB": {"Cr": 3.76, "I2": -0.03}, "with_spin_orbit": {"sizes_of_spin_moments_μB": {"Cr": 3.77}, "net_spin_moment_μB_per_formula_unit": 4.01}, "without_it_on_the_same_k_points": {"sizes_of_spin_moments_μB": {"Cr": 3.76}, "net_spin_moment_μB_per_formula_unit": 4.0}, "list_of_orders": [{"order": "spins opposed in all of the Cr–Cr pairs at 7.68 Å, none at 8.11 Å and none at 8.24 Å", "energy_meV_per_magnetic_atom": -0.2}, {"order": "spins opposed in all of the Cr–Cr pairs at 7.68 Å, all at 8.11 Å and half at 8.24 Å", "energy_meV_per_magnetic_atom": -0.2}, {"order": "spins opposed in none of the Cr–Cr pairs at 7.68 Å, all at 8.11 Å and half at 8.24 Å", "energy_meV_per_magnetic_atom": -0.1}, {"order": "parallel spins", "energy_meV_per_magnetic_atom": 0}]}, "ground_state": {"method": "r²SCAN+U+rVV10", "program": "dft", "energy_above_hull_meV_per_atom": 26}, "notes_on_the_results": {"notes": ["By their coarse meshes of k-points, the list's energies can be several meV off.", "The crystal's relaxation moved far from the starting structure.", "The crystal's relaxation began in space group P-3m1 with 10 atoms in the primitive cell, and didn't keep that symmetry.", "The magnetic order is undecided, since the lowest states are too close to rank with confidence. One of them has opposed spins and no net moment, and the values are for another.", "No state is clearly lower than this one, of those found from 11 collinear starts. The list's distances and energies, per Cr, are from rougher runs with fewer k-points, on the structure relaxed from parallel spins. With the full k-points, and relaxed only where that promised a gain, the best other state lies 0.2 meV per Cr lower. That is so slight that parallel spins are shown by convention. In the rougher runs, an opposed order at −0.1 meV per Cr has a gap in r²SCAN+U+rVV10 that is 0.15 eV wider than parallel spins'. The list leaves out further states, from +1.8 up.", "The electrons with a U may settle in several states, and this is the lowest that a search found in this cell. The orbitals with a U have less symmetry than the starting structure, and the atoms were free to follow. A run that starts from free atoms' orbitals, with high parallel spins, ends instead in a metal. That lies 7 meV per atom above the lowest state that a search of the orbitals finds, with both on a starting guess that a learned potential had relaxed and DFT hadn't."]}}